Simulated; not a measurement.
{"formula": "SrAgSeF", "space_group": "P4/nmm", "property": "spin–orbit splittings at the band edges", "method": {"name": "r²SCAN with spin–orbit coupling", "program": "dft", "known_error": "In our tests on 11 semiconductors with no atom heavier than tellurium, r²SCAN's split-off energies were typically 5% under the measured ones (in Carrier and Wei, arXiv:cond-mat/0403409), while its gaps are usually too narrow, and its spin splittings have had only one test against measurement (Sakano et al., arXiv:1205.3005)."}, "notes": ["The bands, and so the gap, were made self-consistent with spin–orbit coupling, with no atom moved.", "The crystal has an inversion, which with time reversal keeps every level twofold, so no band's spins are split.", "The remaining notes are on the crystal's structure and ground state.", "r²SCAN puts Cu's and Ag's filled d levels too high, so such a compound's gap is typically 0.6 to 1.1 eV too narrow, and can close."], "values": {"r²SCAN_gap_without_the_coupling_eV": 1.55, "r²SCAN_gap_with_the_coupling_eV": 1.47, "valence_top_at": "Γ", "conduction_bottom_at": "Γ", "valence_spin_splitting_meV": 0, "valence_spin_splitting_coefficient_α_eV_Å": 0, "conduction_spin_splitting_meV": 0, "conduction_spin_splitting_coefficient_α_eV_Å": 0}, "structure": {"origin_choice": 2, "cell": {"a": 4.159, "c": 9.329}, "sites": [["Ag", "2a", 0.75, 0.25, 0], ["Sr", "2c", 0.25, 0.25, 0.3523], ["Se", "2c", 0.25, 0.25, 0.8025], ["F", "2b", 0.75, 0.25, 0.5]], "relaxed_in": "r²SCAN", "starting_structure": "a calculated one, made by putting other elements into a structure from the Materials Project or the Crystallography Open Database and relaxing it with the learned potential PET-OMat"}, "ground_state": {"method": "r²SCAN", "program": "dft", "energy_above_hull_meV_per_atom": 0, "magnetic_order": "none"}, "notes_on_the_results": {"notes": ["Without the coupling, neither edge is a threefold level that lies clear of the other bands, so no split-off energy is given."]}, "run_times": {"this_property": ["r²SCAN+SOC single point with band energies (8 atoms, 64 k-points, with a search for the band edges over many further k-points): 9 s on 16 vCPUs (AMD EPYC)."]}}